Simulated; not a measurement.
{"formula": "Ni(BrO4)2·6H2O", "space_group": "P-3", "property": "refractive index and optical absorption", "method": {"name": "r²SCAN+rVV10 by independent particles, moved to HSE06's gap, without excitons, local fields, phonons or spin–orbit coupling", "program": "dft", "known_error": "We have no test on magnets, and in our tests on 54 other crystals with direct gaps over 1.2 eV, it missed the refractive index measured below the gap by 3% on average."}, "notes": ["In a magnet one shift for all transitions is crude, and those within an ion's own shell, which colour many such crystals, are missing.", "The onsets share the error of HSE06's gap. In our tests on 44 magnetic insulators of 3d metals, HSE06 missed the measured gap, mostly an edge of absorption, by 0.7 eV on average, and was usually too wide.", "The remaining notes are on the crystal's structure and ground state.", "Without a U, the gap in r²SCAN+rVV10 of a compound with moments on an open d shell can be several times too narrow.", "r²SCAN+rVV10 can choose the wrong magnetic order, or give one to a crystal that really has none."], "caution": "Some of these results are doubtful; see the notes after them.", "structure": {"cell": {"a": 7.84, "c": 4.879}, "sites": [["Ni", "1a", 0, 0, 0], ["H", "6g", 0.1074, 0.359, 0.1515], ["H", "6g", 0.0662, 0.7934, 0.3377], ["Br", "2d", "1/3", "2/3", 0.677], ["O", "2d", "1/3", "2/3", 0.345], ["O", "6g", 0.0828, 0.2401, 0.2489], ["O", "6g", 0.1218, 0.4935, 0.789]], "relaxed_in": "r²SCAN+rVV10", "starting_structure": "a measured one from the Crystallography Open Database"}, "values": {"refractive_index_at_long_wavelengths": 1.64, "electronic_permittivity": 2.69, "refractive_index_at_589_nm": 1.66, "birefringence_at_long_wavelengths": 0.002, "birefringence_at_589_nm": 0.003, "abbe_number": 61, "onset_of_direct_absorption_at_1_per_μm_eV": 6.05, "onset_above_band_gap_eV": 0.9, "onset_of_direct_absorption_at_10_per_μm_eV": 7.3, "direct_absorption_at_589_nm_per_μm": 0, "efficiency_of_an_ideal_solar_cell_0.5_μm_thick_by_direct_absorption_percent": 0.0}, "ground_state": {"method": "r²SCAN+rVV10", "program": "dft", "energy_above_hull_meV_per_atom": 128, "magnetic_order": "ferromagnetic", "kind_of_order_is_decided_in_this_method": false}, "notes_on_the_results": {"notes": ["Every transition is moved up by 2.11 eV, which makes the least direct gap 5.15 eV, as in HSE06. That is also its band gap.", "The transition across r²SCAN+rVV10's least direct gap, at Γ, is forbidden or nearly so: its Kane energy 2|p|²/m is under 0.01 eV. The first transition at that point whose mean Kane energy is 1 eV or more lies 1.83 eV higher.", "Direct absorption that is under 1 per μm, but can still matter in a thick piece, begins at the least direct gap of 5.15 eV.", "Some polarisation reaches 1 per μm at 5.79 eV, but from 5.87 to 6.02 eV none does, and only at 6.06 eV do they all. By axis, it is first reached at 6.06 eV across c and 5.79 eV along c. In between, the strongest absorption falls back to 0.78 per μm, at 5.91 eV.", "Up to 12 eV, the mean ε₂, smoothed by 0.1 eV, has peaks of 2.4 at 8.5 eV, 4.5 at 9.8 eV and 3.5 at 11.2 eV.", "A weaker band lies below the main absorption, and the onset at 1 per μm may be either's.", "The remaining notes are on the crystal's structure and ground state.", "Its volume ends 11% smaller and its cell's c ends 10% shorter than in the measured structure from which it began. The calculation leaves out thermal and zero-point expansion.", "The magnetic order is undecided, since the lowest states are too close to rank with confidence."]}, "run_times": {"this_property": ["HSE06 single point with band energies (29 atoms, 24 k-points, bands at 1 k-point, spin-polarised): 26 s on 16 vCPUs (AMD EPYC).", "r²SCAN+rVV10 single point with independent-particle optics (29 atoms, 180 k-points, 45-point k-mesh for the optics, 137 bands, k·p interpolation between the k-points, spin-polarised): 49 s on 16 vCPUs (Intel Xeon).", "r²SCAN+rVV10 single point with independent-particle optics (29 atoms, 180 k-points, 1 k-point for the optics, 45 empty bands, spin-polarised): 39 s on 16 vCPUs (AMD EPYC).", "Together these used 30 vCPU-minutes."]}}